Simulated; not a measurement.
{"formula": "Na2BiInS4", "space_group": "P2/m", "property": "band gap", "method": {"name": "HSE06, without phonons or spin–orbit coupling, but for the values that name the coupling", "program": "dft", "known_error": "In our tests on 150 semiconductors to which it gave 1 to 4 eV, HSE06 missed the measured gap by 0.3 eV on average, and was up to about 1 eV too narrow in ionic ones."}, "notes": ["HSE06's band edges were sought on its k-mesh, at points where the ground state's bands lie at or near their edges, and where its own levels pointed to a narrower gap. So a place that symmetry doesn't fix is usually taken from those bands, and is only rough.", "The change that spin–orbit coupling makes to the gap is from HSE06 made self-consistent with it.", "Coordinates of k are in the reciprocal axes of the conventional cell."], "structure": {"cell": {"a": 6.843, "b": 3.931, "c": 7.07, "beta": 108.7}, "sites": [["Na", "1a", 0, 0, 0], ["Na", "1e", 0.5, 0.5, 0], ["Bi", "1f", 0, 0.5, 0.5], ["In", "1g", 0.5, 0, 0.5], ["S", "2m", 0.2602, 0, 0.7335], ["S", "2n", 0.2728, 0.5, 0.2759]], "relaxed_in": "r²SCAN", "starting_structure": "a calculated one from the Alexandria database"}, "values": {"band_gap_eV": 1.89, "gap_type": "indirect", "valence_top_at": "near k = (0.49, 0.12, −0.01)", "conduction_bottom_at": "Γ", "least_direct_gap_eV": 2.71, "least_direct_gap_at": "zone-boundary point k = (0.5, 0, 0)", "band_gap_with_spin_orbit_eV": 1.85, "least_direct_gap_with_spin_orbit_eV": 2.3}, "ground_state": {"method": "r²SCAN", "program": "dft", "energy_above_hull_meV_per_atom": 18, "band_gap_eV": 1.54, "band_gap_with_spin_orbit_eV": 1.51, "magnetic_order": "none"}, "run_times": {"this_property": ["HSE06 single point with band energies, 2 runs (8 atoms): 14 s (30 k-points, bands at 2 k-points) and 15 s (54 k-points, bands at 6 k-points) on 16 vCPUs (Intel Xeon).", "HSE06+SOC single point with band energies (8 atoms, 30 k-points, bands at 2 k-points): 53 s on 16 vCPUs (Intel Xeon).", "Together these used 22 vCPU-minutes."]}}